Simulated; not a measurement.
{"formula": "U2PtSi2", "space_group": "C2/m", "property": "relaxed structure and formation energy", "method": {"name": "r²SCAN", "program": "dft", "known_error": "On compounds of Pa to Cm in our tests, with or without rVV10, it missed over 50 measured formation enthalpies by 0.07 to 0.08 eV per atom and 147 volumes by 2.2% on average. Its competing phases and elements may have used any of our builds. Put on one zero, their energies agreed within 0.13 meV per atom in nine of ten, but about one magnetic run in fifty ended in another state."}, "notes": ["A learned potential took the relaxation's first steps, and DFT finished it. No distortion of lower symmetry was looked for, except any that an order of spins or orbitals brings, so the crystal may be unstable against one.", "The values with spin–orbit coupling rest on a further run, with no atom moved and the spins started along c. All the others leave it out. With Pa to Cm we haven't tested the coupling's effect on the formation energy against measurement, and it can differ much between functionals and between programs.", "The hull is built from a list of measured and predicted phases of these elements, in the same method. Most of those were relaxed by a learned potential and then loosely by DFT, which in a few left the potential's cell as it was.", "In our tests the cohesive energies of 22 transition metals missed by 0.4 eV per atom on average, and a compound carries its elements' errors in proportion.", "In our tests the cohesive energies of Th to Cm missed by up to 1 eV per atom.", "The states at the Fermi level are averaged over about 0.1 eV.", "A label such as U1 counts that element's sites, in the structure's order.", "The formation energy is relative to α-U, fcc Pt and diamond Si.", "Our list of phases has no other structure of this formula, so none was compared.", "A partly filled 5f shell has several states in r²SCAN, and a calculation can end in one that is up to 0.1 eV per atom above the lowest, with another gap and another ranking of the magnetic orders. In our tests, r²SCAN's volumes for metals with moments on uranium ran from 4% too small to 7% too large.", "The moments on uranium are the spins alone, without the orbital moment, which opposes the spin and is usually as large or larger. The real moments on uranium, and their order, may be quite different, and in many such metals they vanish.", "Uranium has no stable isotope, so this crystal is radioactive.", "DFT can miss strong correlation in the 5f bands of uranium, so the real states at the Fermi level may be quite different.", "r²SCAN can give a metal moments that are too large, or that the real one lacks, and can choose the wrong order."], "caution": "Some of these results are doubtful; see the notes after them.", "values": {"formation_energy_eV_per_atom": -0.643, "energy_above_hull_meV_per_atom": 91, "cohesive_energy_eV_per_atom": 5.83, "band_gap_eV": 0.0, "states_at_fermi_level_per_eV_per_atom": 0.82, "unenhanced_sommerfeld_coefficient_mJ_per_K2_per_mol_of_atoms": 1.93, "density_g_per_cm3": 12.7, "volume_Å3_per_atom": 19.02, "magnetic_order": "antiferromagnetic", "kind_of_order_is_decided_in_this_method": true, "net_moment_μB_per_formula_unit": 0.0, "formation_energy_with_spin_orbit_eV_per_atom": -0.648, "band_gap_with_spin_orbit_eV": 0.0, "states_at_fermi_level_with_spin_orbit_per_eV_per_atom": 0.89, "dimensions_of_bonding": 3, "is_polar": false, "nearest_neighbours_Å": {"Si–Si": 2.38, "Pt–Si": 2.4, "U–U": 2.56}, "neighbours": {"U1": "1 U at 2.56 Å, 7 Si at 2.95 to 3.32 Å and 3 Pt (2 at 3.08 and 1 at 3.14 Å)", "U2": "2 U at 2.70 Å, 6 Si at 2.92 to 3.27 Å and 2 Pt at 3.08 Å", "Pt": "4 Si (2 at 2.40, 1 at 2.42 and 1 at 2.57 Å) and 5 U (4 at 3.08 and 1 at 3.14 Å)", "Si1": "3 Pt (2 at 2.40 and 1 at 2.57 Å), 6 U at 2.95 to 3.32 Å and 2 Si at 3.25 Å", "Si2": "1 Si at 2.38 Å, 1 Pt at 2.42 Å (Si–Si–Pt 110°) and 7 U at 2.92 to 3.27 Å"}, "shortest_distances_of_other_pairs_Å": {"Pt–Pt": 3.76}, "lowest_mixture_of_other_formulas": [{"formula": "U2PtSi3", "space_group": "Imm2", "share_of_atoms": 0.4, "formation_energy_eV_per_atom": -0.729, "structure_is_by_analogy": true}, {"formula": "UPtSi", "space_group": "Imm2", "share_of_atoms": 0.4, "formation_energy_eV_per_atom": -0.934, "structure_is_by_analogy": true}, {"formula": "U2Si", "space_group": "C2/c", "share_of_atoms": 0.2, "formation_energy_eV_per_atom": -0.344, "structure_is_from": "our own calculations"}], "energy_above_that_mixture_meV_per_atom": 91}, "structure": {"cell": {"a": 10.852, "b": 3.999, "c": 9.351, "beta": 110.41}, "sites": [["U", "4i", 0.0067, 0, 0.3663], ["U", "4i", 0.2085, 0, 0.0694], ["Pt", "4i", 0.2947, 0, 0.6815], ["Si", "4i", 0.326, 0, 0.4218], ["Si", "4i", 0.4896, 0, 0.1223]], "relaxed_in": "r²SCAN", "before_relaxation": {"source": "a calculated one from the Alexandria database", "space_group": "C2/m", "cell": {"a": 10.839, "b": 3.938, "c": 9.303, "beta": 110.37}, "sites": [["U", "4i", 0.0067, 0, 0.3699], ["U", "4i", 0.2106, 0, 0.0697], ["Pt", "4i", 0.2995, 0, 0.6808], ["Si", "4i", 0.3311, 0, 0.4179], ["Si", "4i", 0.4845, 0, 0.1209]]}}, "notes_on_the_results": {"notes": ["The relaxed crystal is itself among the listed phases, one from Alexandria.", "In its magnetic order, a distortion strains the crystal by up to 0.3% and shifts atoms by up to 0.02 Å, which is averaged out in the structure that is given."]}, "run_times": {"relaxation_and_ground_state": ["The learned potential PET-OMat, first guess at the structure, which DFT may not use (10 atoms): 11 s on 4 vCPUs (AMD EPYC).", "r²SCAN single point, 2 runs (10 atoms, spin-polarised): 2.1 min (48 k-points) and 2.2 min (54 k-points) on 4 vCPUs (Intel Xeon).", "r²SCAN single point, 5 runs (20 atoms, spin-polarised, light settings): from 56 s (90 k-points) to 2.9 min (100 k-points) on 16 vCPUs (Intel Xeon), summing to 10 min.", "r²SCAN relaxation, 5 runs (spin-polarised): from 2.0 min (10 atoms, 240 k-points, 8 steps) to 17 min (20 atoms, 120 k-points, 10 steps) on 16 vCPUs, summing to 56 min.", "r²SCAN single point (10 atoms, 180 k-points, light settings): 17 s on 4 vCPUs (Intel Xeon).", "r²SCAN single point, 10 runs (spin-polarised): from 10 s (10 atoms, 200 k-points, light settings) to 1.8 min (20 atoms, 270 k-points) on 16 vCPUs (Intel Xeon), summing to 6.6 min.", "r²SCAN single point with band energies (20 atoms, 270 k-points, bands at 292 k-points, spin-polarised): 3.0 min on 16 vCPUs (Intel Xeon).", "r²SCAN single point with density of states (20 atoms, 60 k-points, 480-point k-mesh for the density of states, spin-polarised): 63 s on 16 vCPUs (Intel Xeon).", "r²SCAN+SOC single point with density of states (20 atoms, 60 k-points, 480-point k-mesh for the density of states): 5.5 min on 16 vCPUs (Intel Xeon).", "Together these used 22 vCPU-hours."]}}